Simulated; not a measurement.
{"formula": "C15H11CrNO3", "space_group": "P-1", "property": "Bader charges", "method": {"name": "r²SCAN+rVV10, with Bader's analysis of the density", "program": "our DFT code", "known_error": "In our tests on over 100 crystals, our DFT code's and VASP's mean charges of an element differed by 0.01 e in the median, and by about 0.3 e at most, in perchlorates, where our DFT code's match a calculation with all the electrons."}, "notes": ["Sites are numbered by element in the order of the structure's list, and are given only where an element's atoms differ by 0.05 e or more.", "A Bader charge is not an oxidation state: in a salt it's usually smaller, and in an alloy it also counts how the atoms share the space.", "Our own script averages the atoms' charges, and gives any maximum of the density on a bond between two like atoms of a non-metal or metalloid to those atoms.", "The remaining notes are on the crystal's structure and ground state.", "In a crystal of molecules, the gap in r²SCAN+rVV10 was typically 35 to 45% narrower than by G₀W₀ in our tests."], "structure": {"cell": {"a": 8.361, "b": 8.712, "c": 9.027, "alpha": 96.9, "beta": 108.49, "gamma": 91.23}, "sites": [["N", "2i", 0.1534, 0.3235, 0.1308], ["H", "2i", 0.0604, 0.2781, 0.5543], ["H", "2i", 0.1169, 0.9748, 0.1431], ["H", "2i", 0.1164, 0.8539, 0.8823], ["H", "2i", 0.1114, 0.3699, 0.0293], ["H", "2i", 0.1432, 0.7575, 0.3025], ["H", "2i", 0.1148, 0.3732, 0.2194], ["H", "2i", 0.2981, 0.108, 0.5831], ["H", "2i", 0.3331, 0.2735, 0.9363], ["H", "2i", 0.3433, 0.2695, 0.4158], ["H", "2i", 0.3886, 0.8613, 0.5265], ["H", "2i", 0.3988, 0.8538, 1.0055], ["Cr", "2i", 0.4086, 0.6238, 0.7399], ["C", "2i", 0.0261, 0.9556, 0.2031], ["C", "2i", 0.0421, 0.8352, 0.2941], ["C", "2i", 0.0732, 0.1855, 0.6266], ["C", "2i", 0.1068, 0.9481, 0.8123], ["C", "2i", 0.2059, 0.089, 0.6416], ["C", "2i", 0.2258, 0.9705, 0.7365], ["C", "2i", 0.2549, 0.5509, 0.5522], ["C", "2i", 0.2577, 0.5586, 0.8274], ["C", "2i", 0.308, 0.2674, 0.1672], ["C", "2i", 0.3768, 0.8799, 0.764], ["C", "2i", 0.3911, 0.2411, 0.0525], ["C", "2i", 0.396, 0.2368, 0.3224], ["C", "2i", 0.4517, 0.8381, 0.6458], ["C", "2i", 0.4559, 0.8319, 0.9134], ["C", "2i", 0.4949, 0.5621, 0.254], ["O", "2i", 0.1561, 0.5218, 0.8821], ["O", "2i", 0.1517, 0.5011, 0.4338], ["O", "2i", 0.4315, 0.6797, 0.2506]], "relaxed_in": "r²SCAN+rVV10", "starting_structure": "a measured one from the Crystallography Open Database"}, "values": {"mean_charges_e": {"N": -1.27, "H": 0.15, "Cr": 1.19, "C": 0.15, "O": -1.25}, "charges_of_unlike_sites_e": {"H1": 0.07, "H2": 0.05, "H3": 0.06, "H4": 0.46, "H5": 0.07, "H6": 0.47, "H7": 0.04, "H8": 0.11, "H9": 0.09, "H10": 0.09, "H11": 0.09, "C1": -0.04, "C2": -0.04, "C3": -0.03, "C4": -0.04, "C5": -0.04, "C6": 0.0, "C7": 0.82, "C8": 0.82, "C9": 0.51, "C10": -0.08, "C11": -0.12, "C12": -0.13, "C13": -0.12, "C14": -0.12, "C15": 0.84}, "mean_basin_volumes_Å3": {"N": 15.8, "H": 5.8, "Cr": 9.0, "C": 10.4, "O": 19.0}}, "ground_state": {"method": "r²SCAN+rVV10", "program": "our DFT code", "energy_above_hull_meV_per_atom": 268, "magnetic_order": "none"}, "notes_on_the_results": {"notes": ["The basins leave out 2% of the cell, where the density is under 0.001 electrons per bohr³."]}, "run_times": {"this_property": ["Our DFT code, r²SCAN+rVV10 single point with Bader charges (62 atoms, 75 k-points): 33 s on 16 vCPUs (AMD EPYC)."]}}